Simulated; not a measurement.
{"formula": "Tl2BeF4", "space_group": "Pnma", "property": "electric field gradients and quadrupole couplings", "method": {"name": "r²SCAN", "program": "dft", "known_error": "In our tests on 74 crystals, 83 quadrupole couplings of various elements lay typically 10% from the measured ones, and within 25% four times in five, though small ones can be far off."}, "notes": ["The gradients are for atoms at rest. Vzz is the tensor's principal value of largest size. A coupling is the size of eQVzz/h, for the isotope's tabulated quadrupole moment Q (Stone, IAEA, INDC(NDS)-0833, 2021). A site's number counts its element's sites in the structure's order.", "Spin–orbit coupling is left out, which can move the gradients at and beside Tl. In our tests it moved some heavy elements' by next to nothing, and Bi's in Bi₂Se₃ by over half.", "We haven't compared a gradient at Tl1 and Tl2 with measurement, so the known error doesn't cover it.", "The remaining notes are on the crystal's structure and ground state.", "Without spin–orbit coupling, the gap in r²SCAN of a halide of Tl or Pb is typically about 10% too narrow.", "With spin–orbit coupling a gap in r²SCAN is usually too narrow, so it needn't be nearer the real one than the gap without."], "caution": "Some of these results are doubtful; see the notes after them.", "values": {"sites": {"Tl1": {"Vzz_1e21_V_per_m2": -3.42, "asymmetry": 0.69}, "Tl2": {"Vzz_1e21_V_per_m2": -2.75, "asymmetry": 0.32}, "Be": {"Vzz_1e21_V_per_m2": -0.072, "asymmetry": 1.0, "isotope": "9Be", "quadrupole_coupling_size_MHz": 0.093, "highest_NQR_line_MHz": 0.053}, "F1": {"Vzz_1e21_V_per_m2": 4.35, "asymmetry": 0.07}, "F2": {"Vzz_1e21_V_per_m2": 5.12, "asymmetry": 0.05}, "F3": {"Vzz_1e21_V_per_m2": 4.57, "asymmetry": 0.01}}}, "structure": {"cell": {"a": 7.705, "b": 5.772, "c": 10.292}, "sites": [["Tl", "4c", 0.0154, 0.25, 0.1895], ["Tl", "4c", 0.3345, 0.25, 0.9085], ["Be", "4c", 0.2576, 0.25, 0.5794], ["F", "4c", 0.2009, 0.25, 0.4335], ["F", "4c", 0.4571, 0.25, 0.5927], ["F", "8d", 0.1789, 0.0295, 0.6429]], "relaxed_in": "r²SCAN", "starting_structure": "a measured one from the Crystallography Open Database"}, "ground_state": {"method": "r²SCAN", "program": "dft", "energy_above_hull_meV_per_atom": 0, "magnetic_order": "none"}, "notes_on_the_results": {"notes": ["Where the asymmetry is near 1, Vzz's sign and axis say little."]}, "run_times": {"this_property": ["r²SCAN single point with electric field gradients (28 atoms, 90 k-points): 12 s on 16 vCPUs (AMD EPYC)."]}}